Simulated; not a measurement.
{"step": "SiH2OH* → SiHOH* + H*", "face": "tetragonal MoSi₂(110)", "about": "Part of a network of reactions for the thermal atomic layer deposition of MoSi2 on itself. The slab was cut from the crystal at rev-vdW-DF2's lattice (a = 3.215, c = 7.867 Å), and is 6.8 Å thick, with its lowest 50% of atoms held and Mo and Si outermost. In rev-vdW-DF2 its surface energy is 8% above that of the lowest face that was tried, (112), at chemical potentials midway between those of the film's equilibria with its two neighbouring solids. In rev-vdW-DF2's tests of this slab with Cl, CO and an adatom, a finer k-mesh than the energies' moved an energy of adsorption by up to 0.005 eV (0.2%), a wider cell (where the site was the same) by 0.007 eV (0.3%), and more held layers by 0.04 eV (2.1%), where the percentages are of those energies' mean size. The film is taken to be this form of the crystal, though it may grow in another, or be amorphous.", "method": "Plane-wave PAW DFT in our DFT code. rev-vdW-DF2 made the structures and vibrations, from starts that learned potentials proposed, and r²SCAN+rVV10, optB88-vdW and RPBE are single points on those structures. optB88-vdW is close kin to rev-vdW-DF2, so their agreement shows little, and RPBE has no dispersion, so it binds large fragments too weakly. A star marks what is adsorbed. Each fragment is alone in its cell on a clean face, where a film that grows is crowded and rough. Energies are electronic, with no zero-point energy unless they say so. The slab is Mo28Si56, with its lowest 42 atoms held, in a cell of 1.25 nm² by 25 Å, with a dipole correction. Its k-mesh is 2×2 shifted for structures and 3×3 for energies, which are extrapolated from a Gaussian smearing of 0.2 eV. Each energy had a search for lower electronic states. rev-vdW-DF2's also tested for a magnet, and the other methods have spin only where it found one. Wavenumbers are with the slab held still, so by the reduced mass the stretch of a bond to one of its atoms is too low, by up to about half where that atom is much the lighter. Reactants and products are each at their lowest found, and apart, from runs that aren't among those timed here. Atoms count as bonded within 1.22 times the sum of their covalent radii plus 0.1 Å, and hollows of different stacking aren't told apart.", "search": "The learned potential PET-MAD began 18 scans and 40 guesses with the bonds half made, and refined the lowest, which it also tried at 24 other places. Another learned potential climbed from 32 copies of the lowest tops. DFT tried 4 of the lowest paths, and a lower one may exist. Moves between sites and conformers are taken to be faster than the step. One calculator jumped between all these structures, which is the likely cause of any warning on its trajectory's energy.", "known_errors": ["Against 15 barriers of small molecules on Ru, Rh, Ir and NiAl, derived from measurements (three are those of functionals that match molecular beams, one of them RPBE), the mean absolute error was 0.41 eV (46% of the mean size) in rev-vdW-DF2, 0.50 (55%) in r²SCAN+rVV10, 0.35 (39%) in optB88-vdW and 0.16 (18%) in RPBE. On average rev-vdW-DF2 put the 7 from the gas 0.56 eV (77%) too low, the 5 splittings on the surface 0.29 eV (31%) too low and the 3 recombinations 0.28 eV (22%) too high. In rev-vdW-DF2, 29 differences between them of over 0.2 eV (0.87 on average) were 58% off, and 86% had the right sign. So rev-vdW-DF2 missed our pass mark (0.2 eV and 25%, with differences under 50% off and 85% right in sign). RPBE met it. Trends between faces are barely tested. No measured case had a halogen, a precursor or a large ligand, or was on Mo or a silicide.", "A random 162 steps were searched again on PET-MAD alone, about three times as hard and from another seed. In rev-vdW-DF2 its top was over 0.1 eV lower (about 14% of a typical barrier) in 24, and that much higher in 11. Only 10 of the lower ones were converged saddles that lead to the products, and those were at most 0.5 eV lower.", "As a test of the program alone, VASP made r²SCAN+rVV10 single points on the same structures for 1099 steps of smaller fragments without spin. Its barriers differed from our DFT code's by a mean 0.004 eV (0.6% of their mean size), and by at most 0.03."], "outcome": "The top is a saddle that was converged on DFT's forces, with a negative curvature along its mode. DFT relaxations from its two sides gave the structures before and after it. Those could stop at 0.05 eV/Å, so either may be a shelf and no true minimum.", "top_above_the_reactants_eV": {"r²SCAN+rVV10": 0.87, "optB88-vdW": 0.76}, "reaction_energy_eV": {"rev-vdW-DF2": -0.15, "r²SCAN+rVV10": -0.2, "optB88-vdW": -0.1, "RPBE": -0.09, "range": "0.11 eV, 81% of their mean size (0.10 eV without RPBE)", "signs": "agree"}, "rates": {"about": "By transition-state theory, at kT/h over the highest in free energy of the top and the two sides, with no tunnelling, diffusion or count of equivalent paths. Where two fragments meet, a constant is per site, and is to be multiplied by both coverages. The adsorbate's atoms vibrate harmonically on a rigid slab, with imaginary modes and those under 50 cm⁻¹ raised to that, which understates the entropy of what is loosely bound.", "°C": [200, 300, 400], "forward": {"rev-vdW-DF2_zero_point_change_to_the_top_eV": -0.05, "rev-vdW-DF2_prefactor_over_the_top_at_300_°C_per_s": "2.0e+13", "log10_rate_constant_per_s": {"rev-vdW-DF2": [5.5, 6.9, 7.9], "r²SCAN+rVV10": [4.5, 6.1, 7.2], "optB88-vdW": [5.7, 7.1, 8.0], "RPBE": [5.4, 6.8, 7.8], "range": [1.2, 1.0, 0.8], "range_without_RPBE": [1.2, 1.0, 0.8]}}, "backward": {"rev-vdW-DF2_zero_point_change_to_the_top_eV": 0.03, "rev-vdW-DF2_prefactor_over_the_top_at_300_°C_per_s": "2.0e+13", "log10_rate_constant_per_s": {"rev-vdW-DF2": [3.1, 4.9, 6.1], "r²SCAN+rVV10": [1.5, 3.6, 5.0], "optB88-vdW": [3.8, 5.5, 6.6], "RPBE": [3.7, 5.4, 6.5], "range": [2.3, 1.9, 1.6], "range_without_RPBE": [2.3, 1.9, 1.6]}}}, "in_rev-vdW-DF2": {"apart": {"SiH2OH*": "Si to 1 Mo and 1 Si; H to 1 Mo", "H*": "H to 1 Mo", "SiHOH*": "Si to 2 Mo and 2 Si; H to 1 Mo"}, "along_the_path": {"before": {"parting_Si3–H5_Å": 1.71, "bonded": "Si to 1 Mo and 1 Si; H to 1 Mo"}, "top": {"eV_against_the_top_on_the_structures_mesh": 0.0, "parting_Si3–H5_Å": 3.29, "bonded": "Si to 1 Mo and 2 Si; H to 1 Si"}, "after": {"eV_against_the_top_on_the_structures_mesh": -0.3, "parting_Si3–H5_Å": 3.3, "bonded": "Si to 1 Mo; H to 1 Si"}}, "at_the_top": {"bonds_to_the_slab_Å": {"Si3–Mo(s)": [2.44], "Si3–Si(s)": [2.74, 2.81], "H5–Si(s)": [1.52]}, "own_bonds_Å": {"O1–H2": 0.97, "O1–Si3": 1.67, "Si3–H4": 1.5}, "bader_charge_e": -0.61, "bader_charges_e": {"O1": -1.36, "H2": 0.56, "Si3": 1.44, "H4": -0.64, "H5": -0.59}, "work_function_eV": {"clean": 4.45, "with_it": 4.67}, "d_band_centre_of_the_bonded_atoms_when_clean_eV": -0.11, "largest_move_of_a_slab_atom_Å": 0.19, "wavenumbers_cm-1": "513i 47 68 122 184 303 377 528 595 781 816 907 1888 2075 3652", "structure_Å": "O1 0.00 0.00 3.20; H2 0.91 0.20 2.93; Si3 -1.18 0.45 2.11; H4 -2.39 -0.04 2.85; H5 -1.57 3.67 1.54; Si(s) -0.14 -0.89 -0.03; Si(s) -2.73 -0.39 -0.07; Mo(s) -0.99 1.56 -0.05; Si(s) -1.86 4.21 0.15"}}, "run_times": ["a search for a fragment's poses with the learned potential PET-MAD (89 atoms): 278 s on 16 vCPUs (Intel Xeon).", "a search for a step's saddles with the learned potential PET-MAD (89 atoms): 764 s on 16 vCPUs (AMD EPYC).", "rev-vdW-DF2 search for a saddle and its ends in our DFT code, with the learned potential PET-MAD choosing the steps, 2 runs (89 atoms): 330 to 3,813 s each on 16 vCPUs (AMD EPYC, Intel Xeon).", "rev-vdW-DF2 relaxation of a slab in our DFT code (84 atoms): 23 s on 16 vCPUs (AMD EPYC).", "rev-vdW-DF2 single point on a slab in our DFT code, with a search for lower electronic states, 3 runs (84 to 89 atoms): 23 to 313 s each on 16 vCPUs (AMD EPYC).", "r²SCAN+rVV10 single point on a slab in our DFT code, with a search for lower electronic states, 2 runs (84 to 89 atoms): 89 to 132 s each on 16 vCPUs (AMD EPYC).", "optB88-vdW single point on a slab in our DFT code, with a search for lower electronic states, 2 runs (84 to 89 atoms): 34 to 75 s each on 16 vCPUs (AMD EPYC, Intel Xeon).", "RPBE single point on a slab in our DFT code, with a search for lower electronic states, 2 runs (84 to 89 atoms): 37 to 57 s each on 16 vCPUs (AMD EPYC).", "searches for saddles and their ends with a learned potential, and not DFT (89 atoms): 27 s on one shared H100.", "rev-vdW-DF2 force constants of an adsorbate by finite differences in our DFT code (89 atoms): 367 s on 16 vCPUs (AMD EPYC)."]}